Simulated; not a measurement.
{"formula": "Pt2AlSn", "space_group": "P2_1/m", "property": "optical response and colour of a metal", "method": {"name": "r²SCAN", "program": "dft", "known_error": "In our tests on 21 metals, its reflectance near 633 nm missed the measured one by 4 percentage points in the median, but by 19 to 28 in copper, TiN and AuAl₂, and in an earlier test by 38 in VN."}, "notes": ["The spectrum is that of independent particles, without local fields or spin–orbit coupling. The free electrons' damping isn't calculated, but taken as 0.1 eV. The transitions between bands are smeared by 0.1 eV, and their lifetimes, which would smooth peaks and dips, are left out.", "A reflectance is a flat surface's at normal incidence, and the colour is that of its mirror reflection in daylight. They and ε are means over polarisations. The film is free-standing and has that mean ε, and the sunlight is AM1.5G. The sphere is far smaller than the wavelength, and a value for a range is a mean over photon energy.", "The lowest plasmon is taken as the first energy at which ε₁ rises through zero with an ε₂ under 2, or under 5 if that zero is sharp. The strongest peak of energy loss can lie far higher. Over 8 eV ε₁ often grazes zero, so the plasmon can be many eV wide, and another zero could have counted. Its energy hasn't been tested against measurement."], "values": {"unscreened_plasma_energy_of_free_electrons_eV": 6.41, "least_unscreened_plasma_energy_over_polarisations_eV": 4.98, "polarisation_of_plasmon_and_onset": "in the direction in which the crystal conducts best", "lowest_plasmon_eV": 17.46, "interband_onset_eV": null, "reflectance_percent": {"450 nm": 48, "550 nm": 52, "633 nm": 56, "650 nm": 57}, "permittivity_at_633_nm": {"ε1": -6.4, "ε2": 13}, "interband_ε2": {"0.5 eV": 46, "0.75 eV": 38, "1 eV": 23, "1.25 eV": 19, "1.5 eV": 17, "2 eV": 12, "3 eV": 11, "5 eV": 8.8}, "plasmonic_quality_−ε1/ε2_at_633_nm": 0.5, "colour_CIELAB": {"L*": 77, "a*": 3, "b*": 5, "C*": 6}, "sunlight_absorbed_by_an_opaque_piece_percent": 36, "daylight_through_a_10_nm_film_percent": 37, "width_of_hyperbolic_range_eV": 0.0, "absorption_of_a_small_sphere_in_water_um2_per_um3": {"400 to 700 nm": 18, "700 to 1350 nm": 6.5}, "mean_interband_ε2_from_800_to_2500_nm": 27}, "structure": {"cell": {"a": 4.013, "b": 5.481, "c": 6.61, "beta": 97.31}, "sites": [["Pt", "4f", 0.1953, 0.0018, 0.2152], ["Al", "2e", 0.6643, 0.25, 0.0872], ["Sn", "2e", 0.2657, 0.25, 0.5823]], "relaxed_in": "r²SCAN", "starting_structure": "a calculated one from the Alexandria database"}, "ground_state": {"method": "r²SCAN", "program": "dft", "energy_above_hull_meV_per_atom": 76, "magnetic_order": "none"}, "notes_on_the_results": {"notes": ["The free electrons' plasma energy is 6.41 eV (7.3 at 12° from a, 6.7 at 19° from c and 5.0 along b). The plasmon is given for light polarised in the direction in which the crystal conducts best. That polarisation's ε₁ first rises through zero at 4.94 eV, but with an ε₂ of 6.2 that is too damped to count as a plasmon. The lowest zero that is sharp, or has little loss, is the plasmon at 17.46 eV.", "For light polarised in the direction in which the crystal conducts best, the ε₂ of the transitions between bands is already over 1 at 0.3 eV, the lowest energy that is looked at, so no onset is given. A clear window, in which it stays under 1 just above the plasmon, is looked for only where the plasmon lies under 5 eV.", "At 633 nm, by axis, ε is −15 + 12i at 9° from a, −8.2 + 19i nearly perpendicular to the ab plane and 3.7 + 7.5i along b. Depending on the polarisation, the reflectance runs from 31 to 75%, a contrast of 44 points.", "The absorption of a small sphere of it in water has no strong, clear peak between 0.5 and 5 eV, but rises to 59 μm² per μm³ by 5 eV. The sphere's plasmon needs ε₁ near −3.5 and a small ε₂.", "From 1.67 eV to 5.88 eV, ε₁ is negative for one polarisation and positive for another. But to count as hyperbolic it has to be larger in size than ε₂ in both, and no such range is 0.05 eV wide. Within that stretch it comes nearest at 2.22 eV, where ε is −9.3 + 11i nearly perpendicular to the bc plane and 5.5 + 6.6i along b."]}, "run_times": {"this_property": ["r²SCAN single point with independent-particle optics (8 atoms, 400 k-points, 200-point k-mesh for the optics, 119 bands, k·p interpolation between the k-points): 2.2 min on 4 vCPUs (AMD EPYC)."]}}